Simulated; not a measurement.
{"formula": "BiGa2OF7", "space_group": "Imm2", "property": "refractive index and optical absorption", "method": {"name": "r²SCAN with spin–orbit coupling, by independent particles, with the shift that would give HSE06's gap without the coupling, and without excitons, local fields or phonons", "program": "dft", "known_error": "In our tests it missed 15 measured gaps of compounds of Tl, Pb or Bi by 0.4 eV on average, mostly too low, and eight refractive indices were 4% too high."}, "notes": ["Each transition is smeared by 0.1 eV, which limits how well an onset is placed.", "The remaining notes are on the crystal's structure and ground state.", "With spin–orbit coupling a gap in r²SCAN is usually too narrow, so it needn't be nearer the real one than the gap without."], "structure": {"cell": {"a": 5.9, "b": 7.218, "c": 7.317}, "sites": [["Bi", "2a", 0, 0, 0], ["Ga", "4c", 0.2466, 0, 0.4572], ["O", "2a", 0, 0, 0.2912], ["F", "2a", 0, 0, 0.6398], ["F", "2b", 0, 0.5, 0.1263], ["F", "2b", 0, 0.5, 0.7893], ["F", "8e", 0.2498, 0.2396, 0.9799]], "relaxed_in": "r²SCAN", "starting_structure": "a calculated one, made by putting other elements into a structure from the Materials Project or the Crystallography Open Database and relaxing it with the learned potential PET-OMat"}, "values": {"refractive_index_at_long_wavelengths": 1.62, "electronic_permittivity": 2.64, "refractive_index_at_589_nm": 1.65, "refractive_index_at_589_nm_by_polarisation": {"along a": 1.63, "along b": 1.64, "along c": 1.67}, "birefringence_at_long_wavelengths": 0.034, "birefringence_at_589_nm": 0.039, "abbe_number": 37, "onset_of_direct_absorption_at_1_per_μm_eV": 5.38, "onset_above_band_gap_eV": 0.09, "onset_of_direct_absorption_at_10_per_μm_eV": 5.43, "direct_absorption_at_589_nm_per_μm": 0, "efficiency_of_an_ideal_solar_cell_0.5_μm_thick_by_direct_absorption_percent": 0.0}, "ground_state": {"method": "r²SCAN", "program": "dft", "energy_above_hull_meV_per_atom": 66, "magnetic_order": "none"}, "notes_on_the_results": {"notes": ["Every transition is moved up by 0.92 eV, which without the coupling would make the least direct gap 6.02 eV, as in HSE06. The coupling narrows r²SCAN's least direct gap by 0.63 eV, to 4.46 eV, which the shift makes 5.38 eV. It narrows r²SCAN's band gap by 0.71 eV, and the same change turns the 6.00 eV in HSE06 into 5.29 eV.", "Up to 12 eV, the mean ε₂, smoothed, has peaks of 2.4 at 5.7 eV, 2.1 at 7.4 eV, 2.8 at 8.3 eV and 1.8 at 10.3 eV.", "Without the coupling, by the same functional and shift, absorption would reach 1 per μm at 6.02 eV, which is 0.02 eV above its band gap of 6.00 eV; the index at 589 nm would be 1.63; the Abbe number would be 44.0; a film's efficiency would be 0.0%.", "The remaining notes are on the crystal's structure and ground state.", "Without spin–orbit coupling, a wide gap in r²SCAN of an oxide of Bi is typically within about 10% of the measured edge of absorption."]}, "run_times": {"this_property": ["r²SCAN single point (11 atoms, 4×4×4 k-mesh): 12 s on 4 vCPUs (AMD EPYC).", "HSE06 single point with band energies (11 atoms, 45 k-points, bands at 10 k-points): 26 s on 16 vCPUs (AMD EPYC).", "r²SCAN+SOC single point with band energies (11 atoms, 4×4×4 k-mesh, with a search for the band edges over many further k-points): 12 s on 16 vCPUs (AMD EPYC).", "r²SCAN+SOC single point with independent-particle optics (11 atoms, 5×5×5 k-mesh, 20×20×20 k-mesh for the optics, 68 empty bands): 19 min on 32 vCPUs (AMD EPYC).", "r²SCAN single point with independent-particle optics (11 atoms, 5×5×5 k-mesh, 20×20×20 k-mesh for the optics, 34 empty bands): 4.6 min on 16 vCPUs (AMD EPYC).", "r²SCAN single point with independent-particle optics (11 atoms, 96 k-points, 34 empty bands): 3.7 min on 4 vCPUs (AMD EPYC).", "Together these used 12 vCPU-hours."]}}